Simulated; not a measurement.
{"formula": "Mg4BiSbN", "space_group": "Cmcm", "property": "band gap", "method": {"name": "HSE06, without phonons or spin–orbit coupling, but for the values that name the coupling", "program": "dft", "known_error": "In our tests HSE06 closed several narrow gaps, of up to 0.3 eV, and an optical one of 0.75 eV. A zero can also be false where the real crystal has a lower symmetry."}, "notes": ["The calculation keeps the crystal's symmetry, so it could miss a gap that needs orbitals or charges to order, or atoms to pair."], "values": {"band_gap_eV": 0.0, "band_gap_with_spin_orbit_eV": 0.0}, "structure": {"cell": {"a": 6.132, "b": 14.767, "c": 6.131}, "sites": [["Mg", "4c", 0, 0.1028, 0.25], ["Mg", "4c", 0, 0.3931, 0.25], ["Mg", "8d", 0.25, 0.25, 0], ["Bi", "4c", 0, 0.5935, 0.25], ["Sb", "4c", 0, 0.9012, 0.25], ["N", "4c", 0, 0.2489, 0.25]], "relaxed_in": "r²SCAN", "starting_structure": "a calculated one from the Alexandria database"}, "ground_state": {"method": "r²SCAN", "program": "dft", "energy_above_hull_meV_per_atom": 90, "band_gap_eV": 0.0, "band_gap_with_spin_orbit_eV": 0.0, "magnetic_order": "none"}, "notes_on_the_results": {"notes": ["When HSE06 is made self-consistent with spin–orbit coupling, there is still no gap.", "The remaining notes are on the crystal's structure and ground state.", "Spin–orbit coupling takes the ground state's density of states at the Fermi level from 0.39 to 0.23 per eV per atom."]}, "run_times": {"this_property": ["HSE06 single point with band energies (14 atoms, 75 k-points, bands at 12 k-points): 35 s on 16 vCPUs (AMD EPYC).", "r²SCAN+SOC single point with band energies (14 atoms, 120 k-points, with a search for the band edges over many further k-points): 28 s on 16 vCPUs (AMD EPYC).", "HSE06+SOC single point with band energies (14 atoms, 75 k-points, bands at 3 k-points): 1.8 min on 32 vCPUs (AMD EPYC).", "Together these used 73 vCPU-minutes."]}}